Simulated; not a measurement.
{"formula": "La2PdAu3Ge4", "space_group": "P4mm", "property": "orbital make-up of the electronic states", "method": {"name": "r²SCAN, with Löwdin's projections of the states", "program": "our DFT code", "known_error": "In our tests on 61 crystals, our DFT code and VASP agreed within 0.05 eV on a centre and 1 point on a share nine times in ten, but another choice of orbitals often changes a share by 10 to 60% of itself, and typically moves a centre by 0.1 eV, or by 0.3 for an early metal's d and 0.7 for a metal's p."}, "notes": ["Our DFT code projects the states on free atoms' orbitals, made orthogonal by Löwdin's method, and our own script averages over energy, so counts and shares are approximate.", "A shell's centre is the mean energy of the middle 80% of its filled states, over all its element's atoms, and its marks are the means around their 10% and 90% points. Its count includes its share of the bonds, so a formally empty shell has one too.", "Energies are from the Fermi level, and states are counted down to −12 eV, or −17 for La 5d, Ge 4s and Ge 4p. A shell may have gaps between its marks, so its centre is a mean and needn't be a level. Weight in a distant band can pull a mark far out, and the centre too.", "Densities of states are of both spins, and are converged to about 5%, except beside narrow peaks and in dips. Those at the Fermi level are averaged over about 0.1 eV, so beside a steep edge they take in its tail.", "The rest of the states lies in shells that aren't named, such as most elements' outer s, or in no orbital, as between the atoms. Most metals' empty p shells aren't projected on, so their neighbours' counts and shares take in part of that weight.", "The d shell of La is wide enough to take in part of the neighbours' states, so its weight in the filled states and at the Fermi level can be too high.", "The f shell of La is empty in the free atom, so its count is mixed in from other states, and its weight in the filled states and at the Fermi level depends much on the projection.", "These states are calculated without spin–orbit coupling, which would split Au 5d."], "structure": {"cell": {"a": 4.459, "c": 10.365}, "sites": [["La", "1a", 0, 0, 0], ["La", "1b", 0.5, 0.5, 0.4947], ["Pd", "1a", 0, 0, 0.3634], ["Au", "1b", 0.5, 0.5, 0.1179], ["Au", "2c", 0.5, 0, 0.743], ["Ge", "1a", 0, 0, 0.6016], ["Ge", "1b", 0.5, 0.5, 0.8771], ["Ge", "2c", 0.5, 0, 0.2515]], "relaxed_in": "r²SCAN", "starting_structure": "a calculated one, made by putting other elements into a structure from the Materials Project or the Crystallography Open Database and relaxing it with the learned potential PET-OMat"}, "values": {"filled_shells": {"La 5d": {"electrons_per_atom": 2.1, "centre_eV": -2.66, "lower_mark_eV": -8.0, "upper_mark_eV": -0.4}, "La 4f": {"electrons_per_atom": 0.2, "centre_eV": -1.88, "lower_mark_eV": -5.8, "upper_mark_eV": -0.2}, "Pd 4d": {"electrons_per_atom": 9.2, "centre_eV": -3.92, "lower_mark_eV": -5.5, "upper_mark_eV": -2.2}, "Au 5d": {"electrons_per_atom": 9.5, "centre_eV": -5.21, "lower_mark_eV": -6.5, "upper_mark_eV": -3.5}, "Ge 4s": {"electrons_per_atom": 1.5, "centre_eV": -8.74, "lower_mark_eV": -10.7, "upper_mark_eV": -2.4}, "Ge 4p": {"electrons_per_atom": 2.9, "centre_eV": -3.35, "lower_mark_eV": -6.6, "upper_mark_eV": -0.7}}, "states_at_the_fermi_level_per_eV_per_atom": 0.39, "mean_states_per_eV_per_atom_in_ranges_from_the_fermi_level": {"−1.5 to 0 eV": 0.48, "−0.3 to 0 eV": 0.38, "0 to 0.3 eV": 0.36, "0 to 1.5 eV": 0.33}, "shares_at_the_fermi_level_percent": {"Ge 4p": 39, "La 5d": 27, "Au 5d": 9, "Ge 4s": 6, "La 4f": 6, "Pd 4d": 5, "the rest": 8}, "states_at_the_fermi_level_per_eV_per_atom_of_its_element": {"La 5d": 0.52, "La 4f": 0.11, "Pd 4d": 0.21, "Au 5d": 0.12, "Ge 4s": 0.058, "Ge 4p": 0.37}}, "ground_state": {"method": "r²SCAN", "program": "our DFT code", "energy_above_hull_meV_per_atom": 0, "magnetic_order": "none"}, "notes_on_the_results": {"notes": ["Within 1.5 eV of the Fermi level the density of states, per eV and atom and averaged over about 0.1 eV, is highest (0.58) at −1.25 eV. Within 1.5 eV of the Fermi level it is lowest (0.23) at +0.85 eV."]}, "run_times": {"this_property": ["Our DFT code, r²SCAN single point with density of states (10 atoms, 256 k-points, 1,575-point k-mesh for the density of states): 37 s on 16 vCPUs (AMD EPYC)."]}}